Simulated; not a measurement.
{"formula": "K3Sc2NpS6", "space_group": "C2/m", "property": "refractive index and optical absorption", "method": {"name": "r²SCAN by independent particles, moved to HSE06's gap, without excitons, local fields, phonons or spin–orbit coupling", "program": "dft", "known_error": "We have no test on magnets, and in our tests on 54 other crystals with direct gaps over 1.2 eV, it missed the refractive index measured below the gap by 3% on average."}, "notes": ["Spin–orbit coupling, which is left out, splits a partly filled f shell, and may change the gap and this spectrum markedly.", "The onsets share the error of HSE06's gap. We have no test on such magnets, and in our tests on four magnetic dioxides of actinides HSE06 missed the measured gap by 0.3 eV on average.", "The remaining notes are on the crystal's structure and ground state.", "A partly filled 5f shell has several states in r²SCAN, and a calculation can end in one that is up to 0.1 eV per atom above the lowest, with another gap and another ranking of the magnetic orders.", "The ground state's moments on neptunium are the spins alone, without the orbital moments that spin–orbit coupling brings. The real moments on neptunium, and their order, may be quite different, or they may vanish.", "r²SCAN puts the filled 5f levels of neptunium too high and the empty ones too low, so the real gap may be much wider than r²SCAN's.", "r²SCAN can choose the wrong magnetic order, or give one to a crystal that really has none."], "caution": "Some of these results are doubtful; see the notes after them.", "values": {"refractive_index_at_long_wavelengths": 2.28, "electronic_permittivity": 5.19, "refractive_index_at_589_nm": 2.65, "refractive_index_at_589_nm_by_polarisation": {"perpendicular to the ab plane": 2.25, "along b": 2.64, "along a": 3.02}, "birefringence_at_long_wavelengths": 0.294, "birefringence_at_589_nm": 0.77, "abbe_number": null, "onset_of_direct_absorption_at_1_per_μm_eV": 1.88, "onset_above_band_gap_eV": 0.05, "onset_of_direct_absorption_at_10_per_μm_eV": 2.27, "direct_absorption_at_589_nm_per_μm": 4.8, "efficiency_of_an_ideal_solar_cell_0.5_μm_thick_by_direct_absorption_percent": 23.9}, "structure": {"cell": {"a": 6.838, "b": 11.819, "c": 7.636, "beta": 107.28}, "sites": [["K", "2a", 0, 0, 0], ["K", "4g", 0, 0.3358, 0], ["Sc", "4h", 0, 0.1662, 0.5], ["Np", "2d", 0, 0.5, 0.5], ["S", "4i", 0.214, 0, 0.6966], ["S", "8j", 0.2426, 0.3244, 0.6972]], "relaxed_in": "r²SCAN", "starting_structure": "a calculated one from the Alexandria database"}, "ground_state": {"method": "r²SCAN", "program": "dft", "energy_above_hull_meV_per_atom": 15, "magnetic_order": "antiferromagnetic"}, "notes_on_the_results": {"notes": ["Every transition is moved up by 1.03 eV, which makes the least direct gap 1.86 eV, as in HSE06. That is also its band gap, to within 0.02 eV.", "The transition across r²SCAN's least direct gap is weak: its Kane energy 2|p|²/m is 0.16 eV, as a mean over polarisations. The first transition at that point whose mean Kane energy is 1 eV or more lies 2.25 eV higher.", "Some polarisation reaches 1 per μm at 1.86 eV, and at 2.10 eV all of them do, a spread of 0.24 eV. The first polarisation lies along a and the last nearly perpendicular to the ab plane, 84° apart.", "Up to 9 eV, the mean ε₂, smoothed by 0.1 eV, has peaks of 2.3 at 2.4 eV, 7.7 at 4.5 eV, 6.4 at 6.4 eV and 4.7 at 8.2 eV.", "Light of 589 nm lies above the direct gap, so the index there is the real part of a complex one, which we haven't tested and which can change fast with the wavelength. The mean index doesn't rise from 656 nm to 486, where it is 2.60 and 2.27, so it has no Abbe number.", "Sunlight (AM1.5G) offers 18.6 mA/cm² above the band gap of 1.84 eV, of which a film 500 nm thick on a mirror, with no reflection at its front, absorbs 16.9. With only the radiative loss of a perfect absorber with that gap, a film's efficiency would be 23.9%. That is as uncertain as the absorption near the edge.", "The shift exceeds the gap that it corrects, so the strength of the absorption near the edge is uncertain. Where that absorption is strong, the index is uncertain too, even at long wavelengths. In a magnet one shift for all transitions is crude, and those within an ion's own shell, which colour many such crystals, are missing. With Np, spin–orbit coupling could lower the edge by anything from almost nothing to about 1.2 eV, and no value from this spectrum is corrected for that. If p, d or f levels of Np form a band edge, spin–orbit coupling mixes them, which can brighten a weak or forbidden transition, though not one that parity forbids, and can shrink the spread between polarisations. r²SCAN misplaces the f levels of Np, so the transitions from or to them are unreliable."]}, "run_times": {"this_property": ["HSE06 single point with band energies, 2 runs (24 atoms, 12 k-points, bands at 6 k-points, spin-polarised): 22 to 32 min each on 16 vCPUs (Intel Xeon).", "PBEsol+U single point, 2 runs (24 atoms, 6 k-points, spin-polarised): 32 to 33 s each on 4 vCPUs (Intel Xeon).", "PBEsol+U single point (24 atoms, 6 k-points, spin-polarised): 91 s on 16 vCPUs (Intel Xeon).", "PBEsol+U search for the lowest filling of the orbitals (24 atoms, 6 k-points, spin-polarised, light settings): 2.1 min on 4 vCPUs (Intel Xeon).", "r²SCAN single point with independent-particle optics, 2 runs (24 atoms, 90 k-points, spin-polarised): 2.8 min (1 k-point for the optics, 80 empty bands) and 43 min (152 empty bands, k·p interpolation between the k-points) on 16 vCPUs (Intel Xeon).", "Together these used 27 vCPU-hours."]}}